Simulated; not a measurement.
{"formula": "Sr4MnN4", "space_group": "Pnma", "property": "magnetic ground state among collinear orders", "method": {"name": "r²SCAN", "program": "dft", "known_error": "On insulators without a U in our tests, it told rightly whether a magnet has a net moment or is an antiferromagnet in 124 of 135, missed measured ordered moments by 0.4 μB on average, and gave an order to 9 of 22 that really have none. Its competing phases and elements may have used any of our builds. Put on one zero, their energies agreed within 0.13 meV per atom in nine of ten, but about one magnetic run in fifty ended in another state."}, "notes": ["The moments are spins alone, and a site's is that within a sphere whose radius is about 0.4 of its atom's shortest bond.", "A label such as N2 counts that element's sites, in the structure's order."], "caution": "Some of these results are doubtful; see the notes after them.", "values": {"magnetic_order": "antiferromagnetic", "kind_of_order_is_decided_in_this_method": true, "net_moment_μB_per_formula_unit": 0.0, "site_moments_μB": {"Mn": [0.76, -0.76], "N2": [0.06, -0.06], "N3": [0.09, -0.09], "N4": [0.04, -0.04]}, "list_of_orders": [{"order": "the ground state's order (spins opposed in all of the Mn–Mn pairs at 5.24 Å, half at 5.31 Å and all at 6.28 Å)", "energy_meV_per_magnetic_atom": -3.2}, {"order": "spins opposed in all of the Mn–Mn pairs at 5.24 Å, half at 5.31 Å and half at 6.28 Å", "energy_meV_per_magnetic_atom": -3.1}, {"order": "spins opposed in all of the Mn–Mn pairs at 5.24 Å, half at 5.31 Å and none at 6.28 Å", "energy_meV_per_magnetic_atom": -3.1}, {"order": "spins opposed in none of the Mn–Mn pairs at 5.24 Å, none at 5.31 Å and all at 6.28 Å", "energy_meV_per_magnetic_atom": -0.4}, {"order": "parallel spins", "energy_meV_per_magnetic_atom": 0}]}, "structure": {"cell": {"a": 11.647, "b": 5.239, "c": 11.47}, "sites": [["Sr", "4c", 0.0558, 0.25, 0.1118], ["Sr", "4c", 0.2292, 0.25, 0.4763], ["Sr", "4c", 0.3614, 0.25, 0.1627], ["Sr", "4c", 0.4082, 0.25, 0.8196], ["Mn", "4c", 0.1349, 0.25, 0.8524], ["N", "4c", 0.0687, 0.25, 0.335], ["N", "4c", 0.1812, 0.25, 0.7133], ["N", "4c", 0.2328, 0.25, 0.9722], ["N", "4c", 0.4968, 0.25, 0.609]], "relaxed_in": "r²SCAN", "starting_structure": "a calculated one from the Materials Project"}, "ground_state": {"method": "r²SCAN", "program": "dft", "energy_above_hull_meV_per_atom": 46}, "notes_on_the_results": {"notes": ["By their coarse meshes of k-points, the list's energies can be several meV off.", "Learned potentials relaxed some other structures of this formula and put them higher, and DFT didn't calculate them, so one may still be lower.", "Spins are opposed in all of the Mn–Mn pairs at 5.24 Å and in half at 5.31 Å.", "This is the lowest state found from 16 collinear starts. The list's distances and energies, per Mn, are from rougher runs with fewer k-points, on the structure relaxed from parallel spins. With the full k-points, and relaxed only where that promised a gain, this state lies 3.2 meV per Mn below parallel spins. Relaxing this order promised next to no gain, so its structure is the one to which the parallel start relaxed. The list leaves out further states, from −0.3 up.", "Without a U, the gap in r²SCAN of a compound with moments on an open d shell can be several times too narrow."]}}